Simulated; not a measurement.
{"formula": "Y4PtSe3", "space_group": "Cmmm", "property": "relaxed structure and formation energy", "method": {"name": "r²SCAN", "program": "dft", "known_error": "On compounds other than oxides and halides in our tests, it missed measured formation enthalpies by 0.06 eV per atom and volumes by 1.6% on average. Its competing phases and elements may have used any of our builds. Put on one zero, their energies agreed within 0.13 meV per atom in nine of ten, but about one magnetic run in fifty ended in another state."}, "notes": ["A learned potential took the relaxation's first steps, and DFT finished it. No distortion of lower symmetry was looked for, except any that an order of spins or orbitals brings, so the crystal may be unstable against one.", "The values with spin–orbit coupling rest on a further run, with no atom moved. All the others leave it out.", "The hull is built from a list of measured and predicted phases of these elements, in the same method. Most of those were relaxed by a learned potential and then loosely by DFT, which in a few left the potential's cell as it was.", "In our tests the cohesive energies of 22 transition metals missed by 0.4 eV per atom on average, and a compound carries its elements' errors in proportion.", "The states at the Fermi level are averaged over about 0.1 eV.", "A label such as Y1 counts that element's sites, in the structure's order.", "The formation energy is relative to hcp Y (ferromagnetic in r²SCAN, unlike the real metal; the moments lower that metal by about 40 meV per Y atom), fcc Pt and trigonal Se.", "Our list of phases has no other structure of this formula, so none was compared."], "values": {"formation_energy_eV_per_atom": -1.864, "energy_above_hull_meV_per_atom": 29, "cohesive_energy_eV_per_atom": 5.58, "band_gap_eV": 0.0, "states_at_fermi_level_per_eV_per_atom": 0.51, "unenhanced_sommerfeld_coefficient_mJ_per_K2_per_mol_of_atoms": 1.2, "density_g_per_cm3": 6.68, "volume_Å3_per_atom": 24.46, "magnetic_order": "none", "formation_energy_with_spin_orbit_eV_per_atom": -1.863, "band_gap_with_spin_orbit_eV": 0.0, "states_at_fermi_level_with_spin_orbit_per_eV_per_atom": 0.56, "dimensions_of_bonding": 3, "is_polar": false, "nearest_neighbours_Å": {"Y–Pt": 2.78, "Y–Se": 2.89}, "neighbours": {"Y1": "2 Pt at 2.78 Å and 4 Se (2 at 2.93 and 2 at 3.01 Å)", "Y2": "1 Pt at 2.85 Å and 5 Se (4 at 2.89 and 1 at 2.99 Å)", "Pt": "6 Y (4 at 2.78 and 2 at 2.85 Å) [octahedron]", "Se1": "6 Y (2 at 2.99 and 4 at 3.01 Å)", "Se2": "6 Y (4 at 2.89 and 2 at 2.93 Å)"}, "shortest_distances_of_other_pairs_Å": {"Y–Y": 3.84}, "lowest_mixture_of_other_formulas": [{"formula": "Y6PtSe5", "space_group": "C2/m", "share_of_atoms": 0.9, "formation_energy_eV_per_atom": -1.953, "structure_is_from": "Alexandria"}, {"formula": "YPt", "space_group": "Pnma", "share_of_atoms": 0.1, "formation_energy_eV_per_atom": -1.351, "structure_is_from": "the Materials Project"}], "energy_above_that_mixture_meV_per_atom": 29}, "structure": {"cell": {"a": 8.316, "b": 11.694, "c": 4.024}, "sites": [["Y", "4g", 0.2689, 0, 0], ["Y", "4j", 0, 0.2559, 0.5], ["Pt", "2c", 0.5, 0, 0.5], ["Se", "2d", 0, 0, 0.5], ["Se", "4e", 0.25, 0.25, 0]], "relaxed_in": "r²SCAN", "before_relaxation": {"source": "a calculated one from the Alexandria database", "space_group": "Cmmm", "cell": {"a": 8.353, "b": 11.698, "c": 4.034}, "sites": [["Y", "4g", 0.2657, 0, 0], ["Y", "4j", 0, 0.255, 0.5], ["Pt", "2c", 0.5, 0, 0.5], ["Se", "2d", 0, 0, 0.5], ["Se", "4e", 0.25, 0.25, 0]]}}, "notes_on_the_results": {"notes": ["Through its 4 Se, Y1 shares edges with 5 Y, and corners with 10 Y (Y–Se–Y 84 to 180°). Through its 5 Se, Y2 shares edges with 8 Y, and corners with 9 Y (Y–Se–Y 86 to 180°). That count leaves out Pt.", "No lower state came from starting with parallel or opposed spins."]}, "run_times": {"relaxation_and_ground_state": ["The learned potential PET-MAD, first guess at the structure, which DFT may not use (8 atoms): 12 s on 4 vCPUs (AMD EPYC).", "r²SCAN single point, 9 runs (8 atoms): from 7 s (168 k-points, light settings) to 52 s (168 k-points, spin-polarised, light settings) on 4 vCPUs (AMD EPYC), summing to 2.5 min.", "r²SCAN single point, 3 runs (16 atoms, spin-polarised, light settings): from 11 s (84 k-points) to 18 s (90 k-points) on 16 vCPUs (AMD EPYC), summing to 46 s.", "r²SCAN relaxation (8 atoms, 225 k-points, 5 steps): 8 s on 16 vCPUs (AMD EPYC).", "r²SCAN single point with band energies (8 atoms, 240 k-points, bands at 185 k-points): 12 s on 16 vCPUs (AMD EPYC).", "r²SCAN single point with density of states (8 atoms, 96 k-points, 768-point k-mesh for the density of states): 17 s on 4 vCPUs (AMD EPYC).", "r²SCAN+SOC single point with density of states (8 atoms, 96 k-points, 768-point k-mesh for the density of states): 22 s on 16 vCPUs (AMD EPYC).", "Together these used 35 vCPU-minutes."]}}